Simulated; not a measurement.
{"formula": "Sm2Ti2O5S2", "space_group": "I4/mmm", "property": "point defect", "of": {"defect": "Mg on Sm's site"}, "method": {"name": "DD-RSH-CAM supercell at one k-point, with the atoms held where r²SCAN left them after a search in PBEsol, and corrected for its size", "program": "VASP 6.6.1, with our DFT code for the band gap and the permittivities, and pydefect 0.10.1 for the correction", "known_error": "Four deep acceptors' levels were 0.4 to 1.2 eV deeper than measured."}, "notes": ["Charges from +1 to −1 were calculated, in a supercell of 99 atoms whose images lie 11.4 Å apart. There, at one mean-value k-point, away from Γ, VASP relaxed eleven defect structures with PBEsol, and then, with r²SCAN, the best at each charge that the defect held. A relaxation stops, often at its first step in the second functional, once it is predicted to gain under 4 meV more in the first or 8 meV in the second, and that gain is counted. One that runs out of steps may have up to 50 meV left. The size correction (after Kumagai and Oba) uses a static permittivity of 24 to 59 by axis.", "Only the nearest neighbours are listed, so longer bonds may be left out.", "The remaining notes are on the crystal's structure and ground state.", "Sm is calculated as trivalent, with its 4f electrons held in the core, so their moment and levels are left out. Its PAW file is pslibrary's, regenerated with an added f projector that was set by agreement with VASP.", "Sm's empty 4f level may really lie below the conduction band, and narrow the gap.", "The gap in r²SCAN is typically 20 to 30% too narrow, by our tests."], "values": {"host_band_gap_eV": 2.7, "stable_charges": [0, -1], "further_charges_may_be_stable": true, "transition_levels": [{"charges": "0/-1", "above_valence_band_eV": 0.3, "below_conduction_band_eV": 2.4}]}, "structure": {"cell": {"a": 3.816, "c": 23.136}, "sites": [["Sm", "4e", 0, 0, 0.3344], ["Ti", "4e", 0, 0, 0.0776], ["O", "2a", 0, 0, 0], ["O", "8g", 0, 0.5, 0.0972], ["S", "4e", 0, 0, 0.2038]], "relaxed_in": "r²SCAN", "starting_structure": "a measured one from the Crystallography Open Database"}, "ground_state": {"method": "r²SCAN", "program": "our DFT code", "energy_above_hull_meV_per_atom": 0, "magnetic_order_without_4f_moments": "none"}, "notes_on_the_results": {"notes": ["VASP then ran DD-RSH-CAM on two of the defect's structures and on the perfect cell, with the atoms held. Those are the states that were stable in r²SCAN or might become so, and the hybrid hasn't tested any other charge. The valence-band top is the perfect cell's highest level, moved by r²SCAN's step from its k-point to the true top, and the gap of 2.7 eV is DD-RSH-CAM's by our DFT code. The 4f electrons of Sm are held in the core, so any band edge, level or trapping that they would bring is left out. DD-RSH-CAM's share of exact exchange falls from 100% at short range to 16% at long range, which is the inverse of the crystal's electronic permittivity, and is half way between at 0.4 Å. Where a band edge is made of d levels whose shell isn't full, DD-RSH-CAM's gap can be far too wide: by 1 to 3 eV in the monoxides from MnO to NiO (Liu et al., 2020, J. Phys.: Condens. Matter 32, 015502). In our tests it is 0.7 eV too wide in TiO₂, whose shell is empty, and in LiCoO₂, whose cobalt has no moment, it is 6.5 eV where HSE06 gives 4.2.", "As the Fermi level rises through the gap, the defect's charge goes from 0 to −1. (0/−1) lies 0.30 eV above the valence-band top and 2.40 eV below the conduction-band bottom. No positive state was found to be stable in the gap (but no starting structure put a second hole into the first one's distortion).", "Counting from the valence-band top, the study from r²SCAN's energies, in HSE06's gap of 2.0 eV, has (0/−1) at 0.28 eV. That puts (0/−1) 1.69 eV below HSE06's conduction-band bottom. That study's energy at a charge of 0 isn't plain r²SCAN's, whose self-interaction tends to spread a carrier. The trapped hole's energy is taken from its orbital, as calculated in the same structure without that carrier.", "At a charge of −1, it has 5 S at 2.49 to 2.59 Å, where Sm had 4 O at 2.48 Å and 5 S at 2.84 to 3.02 Å (of which 4 O are now 3.07 Å away), and lies 0.6 Å off the site. At a charge of 0, with one unpaired electron and 47% of the atoms' spin on one S, it has 4 O at 2.17 Å and 4 S at 2.96 Å, where Sm had 4 O at 2.48 Å and 5 S at 2.84 to 3.02 Å (of which 1 S is now 3.55 Å away), and lies 0.6 Å off the site."]}, "run_times": {"this_property": ["Our DFT code, r²SCAN DFPT permittivity and Born charges with their ground state (11 atoms, 128 k-points, 512-point k-mesh for the field's response in a reduced basis, 1,536-point k-mesh for the sum of the electric susceptibility): 4.2 min on 16 vCPUs (Intel Xeon).", "Our DFT code, RPA@r²SCAN dielectric matrix at one q-point with its ground state (11 atoms, 9 k-points, 703 empty bands, 150 eV screening cutoff): 14 s on 16 vCPUs (AMD EPYC).", "Our DFT code, DD-RSH-CAM single point (11 atoms, 147 k-points): 59 s on 16 vCPUs (AMD EPYC).", "Our DFT code, DD-RSH-CAM's screened stand-in single point with band energies (11 atoms, 147 k-points, bands at 1 k-point): 72 s on 16 vCPUs (AMD EPYC).", "Our DFT code, r²SCAN single point (11 atoms, 49 k-points): 6 s on 4 vCPUs (AMD EPYC).", "Our DFT code, HSE06 single point with band energies (11 atoms, 147 k-points, bands at 1 k-point): 1.9 min on 16 vCPUs (AMD EPYC).", "Our DFT code, r²SCAN single point with band energies (11 atoms, 144 k-points, bands at 4 k-points): 11 s on 4 vCPUs (AMD EPYC).", "Our DFT code, r²SCAN DFPT Γ-point phonons, permittivity and Born charges with their ground state (11 atoms, 128 k-points, 512-point k-mesh for the field's response in a reduced basis, 1,536-point k-mesh for the sum of the electric susceptibility): 7.8 min on 16 vCPUs (AMD EPYC).", "pydefect, finite-size charge corrections, 20 runs: 2 to 5 s each on 4 vCPUs (Intel Xeon), summing to 49 s.", "Its runs, timed or not, include those on the perfect crystal, and the semilocal search for the defect's structures."]}}